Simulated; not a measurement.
{"series": "A molecule breaks one of a surface atom's bonds (the etchant: HF; the surface: Ge(100)-(2×1), with one SH and one H on each dimer, and every SH on the same side of the row; the site: 2; the bond: to *Ge (a back bond); the atom's end groups: (SH); the atom's bonds to the solid: 3)", "what_changes": "the proton's relay", "about": "These values are gathered from the members' own records, and the series may have further members that aren't given here. A pair of members is compared in the methods that have both. The methods disagree on it if two put it in opposite orders, each by more than any stated margin, and it's otherwise too close to tell if one is within that margin. Signs are counted likewise. A percentage is null where the mean size is within the margin. Agreement between methods doesn't show that they're right.", "quantities": [{"quantity": "the barrier from the lowest earlier minimum on the surface to the saddle, in eV", "methods_and_checks": ["Plane-wave PAW DFT on slabs in the DFT code, with no zero-point terms. A learned potential proposed the structures, r²SCAN+rVV10 converged them, and any other method is a single point on those. Where 17 saddles from the same search were set against experiments, mostly for small molecules on silicon and metals, r²SCAN+rVV10's energy from the gas was off by 0.38 eV on average (70% of their mean size), and too low in 16. Against seven measured activation energies of eliminations from silanes, halodisilanes and germanes in the gas, r²SCAN+rVV10 with zero-point terms was off by 0.18 eV on average (8%), and missed our mark on the changes between like reactions (0.28 eV off, or about 100% of their mean size). On those molecules ωB97M-V (7%) and CCSD(T) (5%) met our marks. The highest step of one atom's removal didn't predict the measured activation energies of eight whole etches of Si and SiO₂, and missed our mark. Three of those, all by halogens or their atoms, had a stage for which no path to a stable product was found, and the other five were off by 0.8 eV on average (about 80%). RPBE has no dispersion term, so can put a state that dispersion binds, as it does a large adsorbed molecule, far too high. The methods' agreement is therefore also counted without it."], "members": [{"member": "HF", "r²SCAN+rVV10": 1.5, "HSE06-D3(BJ)": 1.7, "rev-vdW-DF2": 1.4, "RPBE": 1.62, "ωB97M-V": 1.71}, {"member": "H₂O", "r²SCAN+rVV10": 1.89, "HSE06-D3(BJ)": 2.22, "rev-vdW-DF2": 1.78, "RPBE": 2.17, "ωB97M-V": 2.33}, {"member": "none", "note": "Its own record lists a doubt.", "r²SCAN+rVV10": 1.97, "HSE06-D3(BJ)": 2.1, "rev-vdW-DF2": 1.8, "RPBE": 1.91, "ωB97M-V": 2.14}], "agreement": {"margin": 0.03, "all methods but RPBE": {"on_each_member's_sign": {"agree": 3, "disagree": 0}, "on_each_pair's_order": {"agree": 2, "disagree": 1}}, "all methods": {"on_each_member's_sign": {"agree": 3, "disagree": 0}, "on_each_pair's_order": {"agree": 2, "disagree": 1}}, "HSE06-D3(BJ) against r²SCAN+rVV10": {"on_each_member's_sign": {"agree": 3, "disagree": 0}, "on_each_pair's_order": {"agree": 2, "disagree": 1}, "mean_difference": 0.22, "mean_absolute_difference_as_percent_of_the_mean_size": 12.3, "mean_absolute_difference_in_changes_between_members_as_percent_of_their_mean_size": 42.6}, "rev-vdW-DF2 against r²SCAN+rVV10": {"on_each_member's_sign": {"agree": 3, "disagree": 0}, "on_each_pair's_order": {"agree": 2, "disagree": 0, "too_close_to_tell": 1}, "mean_difference": -0.127, "mean_absolute_difference_as_percent_of_the_mean_size": 7.1, "mean_absolute_difference_in_changes_between_members_as_percent_of_their_mean_size": 14.9}, "ωB97M-V against r²SCAN+rVV10": {"on_each_member's_sign": {"agree": 3, "disagree": 0}, "on_each_pair's_order": {"agree": 2, "disagree": 1}, "mean_difference": 0.273, "mean_absolute_difference_as_percent_of_the_mean_size": 15.3, "mean_absolute_difference_in_changes_between_members_as_percent_of_their_mean_size": 57.4}, "RPBE against r²SCAN+rVV10": {"on_each_member's_sign": {"agree": 3, "disagree": 0}, "on_each_pair's_order": {"agree": 2, "disagree": 1}, "mean_difference": 0.113, "mean_absolute_difference_as_percent_of_the_mean_size": 8.6, "mean_absolute_difference_in_changes_between_members_as_percent_of_their_mean_size": 72.3}}}, {"quantity": "the largest rise on the whole way from the reactants to the products, any desorption included, in eV", "methods_and_checks": ["Plane-wave PAW DFT on slabs in the DFT code, with no zero-point terms. A learned potential proposed the structures, r²SCAN+rVV10 converged them, and any other method is a single point on those. Where 17 saddles from the same search were set against experiments, mostly for small molecules on silicon and metals, r²SCAN+rVV10's energy from the gas was off by 0.38 eV on average (70% of their mean size), and too low in 16. Against seven measured activation energies of eliminations from silanes, halodisilanes and germanes in the gas, r²SCAN+rVV10 with zero-point terms was off by 0.18 eV on average (8%), and missed our mark on the changes between like reactions (0.28 eV off, or about 100% of their mean size). On those molecules ωB97M-V (7%) and CCSD(T) (5%) met our marks. The highest step of one atom's removal didn't predict the measured activation energies of eight whole etches of Si and SiO₂, and missed our mark. Three of those, all by halogens or their atoms, had a stage for which no path to a stable product was found, and the other five were off by 0.8 eV on average (about 80%). RPBE has no dispersion term, so can put a state that dispersion binds, as it does a large adsorbed molecule, far too high. The methods' agreement is therefore also counted without it."], "members": [{"member": "HF", "r²SCAN+rVV10": 1.5, "HSE06-D3(BJ)": 1.7, "rev-vdW-DF2": 1.4, "RPBE": 1.62, "ωB97M-V": 1.71}, {"member": "H₂O", "r²SCAN+rVV10": 1.89, "HSE06-D3(BJ)": 2.22, "rev-vdW-DF2": 1.78, "RPBE": 2.17, "ωB97M-V": 2.33}, {"member": "none", "note": "Its own record lists a doubt.", "r²SCAN+rVV10": 1.97, "HSE06-D3(BJ)": 2.1, "rev-vdW-DF2": 1.8, "RPBE": 1.91, "ωB97M-V": 2.14}], "agreement": {"margin": 0.03, "all methods but RPBE": {"on_each_member's_sign": {"agree": 3, "disagree": 0}, "on_each_pair's_order": {"agree": 2, "disagree": 1}}, "all methods": {"on_each_member's_sign": {"agree": 3, "disagree": 0}, "on_each_pair's_order": {"agree": 2, "disagree": 1}}, "HSE06-D3(BJ) against r²SCAN+rVV10": {"on_each_member's_sign": {"agree": 3, "disagree": 0}, "on_each_pair's_order": {"agree": 2, "disagree": 1}, "mean_difference": 0.22, "mean_absolute_difference_as_percent_of_the_mean_size": 12.3, "mean_absolute_difference_in_changes_between_members_as_percent_of_their_mean_size": 42.6}, "rev-vdW-DF2 against r²SCAN+rVV10": {"on_each_member's_sign": {"agree": 3, "disagree": 0}, "on_each_pair's_order": {"agree": 2, "disagree": 0, "too_close_to_tell": 1}, "mean_difference": -0.127, "mean_absolute_difference_as_percent_of_the_mean_size": 7.1, "mean_absolute_difference_in_changes_between_members_as_percent_of_their_mean_size": 14.9}, "ωB97M-V against r²SCAN+rVV10": {"on_each_member's_sign": {"agree": 3, "disagree": 0}, "on_each_pair's_order": {"agree": 2, "disagree": 1}, "mean_difference": 0.273, "mean_absolute_difference_as_percent_of_the_mean_size": 15.3, "mean_absolute_difference_in_changes_between_members_as_percent_of_their_mean_size": 57.4}, "RPBE against r²SCAN+rVV10": {"on_each_member's_sign": {"agree": 3, "disagree": 0}, "on_each_pair's_order": {"agree": 2, "disagree": 1}, "mean_difference": 0.113, "mean_absolute_difference_as_percent_of_the_mean_size": 8.6, "mean_absolute_difference_in_changes_between_members_as_percent_of_their_mean_size": 72.3}}}, {"quantity": "the saddle's energy from the gas, in eV", "methods_and_checks": ["Plane-wave PAW DFT on slabs in the DFT code, with no zero-point terms. A learned potential proposed the structures, r²SCAN+rVV10 converged them, and any other method is a single point on those. Where 17 saddles from the same search were set against experiments, mostly for small molecules on silicon and metals, r²SCAN+rVV10's energy from the gas was off by 0.38 eV on average (70% of their mean size), and too low in 16. Against seven measured activation energies of eliminations from silanes, halodisilanes and germanes in the gas, r²SCAN+rVV10 with zero-point terms was off by 0.18 eV on average (8%), and missed our mark on the changes between like reactions (0.28 eV off, or about 100% of their mean size). On those molecules ωB97M-V (7%) and CCSD(T) (5%) met our marks. The highest step of one atom's removal didn't predict the measured activation energies of eight whole etches of Si and SiO₂, and missed our mark. Three of those, all by halogens or their atoms, had a stage for which no path to a stable product was found, and the other five were off by 0.8 eV on average (about 80%). RPBE has no dispersion term, so can put a state that dispersion binds, as it does a large adsorbed molecule, far too high. The methods' agreement is therefore also counted without it."], "members": [{"member": "HF", "r²SCAN+rVV10": 0.46, "HSE06-D3(BJ)": 0.84, "rev-vdW-DF2": 0.5, "RPBE": 1.39, "ωB97M-V": 0.78}, {"member": "H₂O", "r²SCAN+rVV10": 0.79, "HSE06-D3(BJ)": 1.2, "rev-vdW-DF2": 0.79, "RPBE": 1.75, "ωB97M-V": 1.32}, {"member": "none", "note": "Its own record lists a doubt.", "r²SCAN+rVV10": 1.45, "HSE06-D3(BJ)": 1.67, "rev-vdW-DF2": 1.35, "RPBE": 1.79, "ωB97M-V": 1.68}], "agreement": {"margin": 0.03, "all methods but RPBE": {"on_each_member's_sign": {"agree": 3, "disagree": 0}, "on_each_pair's_order": {"agree": 3, "disagree": 0}}, "all methods": {"on_each_member's_sign": {"agree": 3, "disagree": 0}, "on_each_pair's_order": {"agree": 3, "disagree": 0}}, "HSE06-D3(BJ) against r²SCAN+rVV10": {"on_each_member's_sign": {"agree": 3, "disagree": 0}, "on_each_pair's_order": {"agree": 3, "disagree": 0}, "mean_difference": 0.337, "mean_absolute_difference_as_percent_of_the_mean_size": 37.4, "mean_absolute_difference_in_changes_between_members_as_percent_of_their_mean_size": 19.2}, "rev-vdW-DF2 against r²SCAN+rVV10": {"on_each_member's_sign": {"agree": 3, "disagree": 0}, "on_each_pair's_order": {"agree": 3, "disagree": 0}, "mean_difference": -0.02, "mean_absolute_difference_as_percent_of_the_mean_size": 5.2, "mean_absolute_difference_in_changes_between_members_as_percent_of_their_mean_size": 14.1}, "ωB97M-V against r²SCAN+rVV10": {"on_each_member's_sign": {"agree": 3, "disagree": 0}, "on_each_pair's_order": {"agree": 3, "disagree": 0}, "mean_difference": 0.36, "mean_absolute_difference_as_percent_of_the_mean_size": 40.0, "mean_absolute_difference_in_changes_between_members_as_percent_of_their_mean_size": 30.3}, "RPBE against r²SCAN+rVV10": {"on_each_member's_sign": {"agree": 3, "disagree": 0}, "on_each_pair's_order": {"agree": 3, "disagree": 0}, "mean_difference": 0.743, "mean_absolute_difference_as_percent_of_the_mean_size": 82.6, "mean_absolute_difference_in_changes_between_members_as_percent_of_their_mean_size": 62.6}}}, {"quantity": "the adsorption energy, in eV", "methods_and_checks": ["Plane-wave PAW DFT on slabs in the DFT code, with no zero-point terms. A learned potential proposed the structures, r²SCAN+rVV10 converged them, and any other method is a single point on those. Where 17 saddles from the same search were set against experiments, mostly for small molecules on silicon and metals, r²SCAN+rVV10's energy from the gas was off by 0.38 eV on average (70% of their mean size), and too low in 16. Against seven measured activation energies of eliminations from silanes, halodisilanes and germanes in the gas, r²SCAN+rVV10 with zero-point terms was off by 0.18 eV on average (8%), and missed our mark on the changes between like reactions (0.28 eV off, or about 100% of their mean size). On those molecules ωB97M-V (7%) and CCSD(T) (5%) met our marks. The highest step of one atom's removal didn't predict the measured activation energies of eight whole etches of Si and SiO₂, and missed our mark. Three of those, all by halogens or their atoms, had a stage for which no path to a stable product was found, and the other five were off by 0.8 eV on average (about 80%). RPBE has no dispersion term, so can put a state that dispersion binds, as it does a large adsorbed molecule, far too high. The methods' agreement is therefore also counted without it."], "members": [{"member": "HF", "r²SCAN+rVV10": -1.04, "HSE06-D3(BJ)": -0.86, "rev-vdW-DF2": -0.9, "RPBE": -0.23, "ωB97M-V": -0.93}, {"member": "H₂O", "r²SCAN+rVV10": -1.11, "HSE06-D3(BJ)": -1.02, "rev-vdW-DF2": -0.99, "RPBE": -0.42, "ωB97M-V": -1.02}, {"member": "none", "note": "Its own record lists a doubt.", "r²SCAN+rVV10": -0.53, "HSE06-D3(BJ)": -0.43, "rev-vdW-DF2": -0.45, "RPBE": -0.12, "ωB97M-V": -0.47}], "agreement": {"margin": 0.03, "all methods but RPBE": {"on_each_member's_sign": {"agree": 3, "disagree": 0}, "on_each_pair's_order": {"agree": 3, "disagree": 0}}, "all methods": {"on_each_member's_sign": {"agree": 3, "disagree": 0}, "on_each_pair's_order": {"agree": 3, "disagree": 0}}, "HSE06-D3(BJ) against r²SCAN+rVV10": {"on_each_member's_sign": {"agree": 3, "disagree": 0}, "on_each_pair's_order": {"agree": 3, "disagree": 0}, "mean_difference": 0.123, "mean_absolute_difference_as_percent_of_the_mean_size": 13.8, "mean_absolute_difference_in_changes_between_members_as_percent_of_their_mean_size": 15.5}, "rev-vdW-DF2 against r²SCAN+rVV10": {"on_each_member's_sign": {"agree": 3, "disagree": 0}, "on_each_pair's_order": {"agree": 3, "disagree": 0}, "mean_difference": 0.113, "mean_absolute_difference_as_percent_of_the_mean_size": 12.7, "mean_absolute_difference_in_changes_between_members_as_percent_of_their_mean_size": 10.3}, "ωB97M-V against r²SCAN+rVV10": {"on_each_member's_sign": {"agree": 3, "disagree": 0}, "on_each_pair's_order": {"agree": 3, "disagree": 0}, "mean_difference": 0.0867, "mean_absolute_difference_as_percent_of_the_mean_size": 9.7, "mean_absolute_difference_in_changes_between_members_as_percent_of_their_mean_size": 8.6}, "RPBE against r²SCAN+rVV10": {"on_each_member's_sign": {"agree": 3, "disagree": 0}, "on_each_pair's_order": {"agree": 3, "disagree": 0}, "mean_difference": 0.637, "mean_absolute_difference_as_percent_of_the_mean_size": 71.3, "mean_absolute_difference_in_changes_between_members_as_percent_of_their_mean_size": 69.0}}}, {"quantity": "the reaction energy, in eV", "methods_and_checks": ["Plane-wave PAW DFT on slabs in the DFT code, with no zero-point terms. A learned potential proposed the structures, r²SCAN+rVV10 converged them, and any other method is a single point on those. Where 17 saddles from the same search were set against experiments, mostly for small molecules on silicon and metals, r²SCAN+rVV10's energy from the gas was off by 0.38 eV on average (70% of their mean size), and too low in 16. Against seven measured activation energies of eliminations from silanes, halodisilanes and germanes in the gas, r²SCAN+rVV10 with zero-point terms was off by 0.18 eV on average (8%), and missed our mark on the changes between like reactions (0.28 eV off, or about 100% of their mean size). On those molecules ωB97M-V (7%) and CCSD(T) (5%) met our marks. The highest step of one atom's removal didn't predict the measured activation energies of eight whole etches of Si and SiO₂, and missed our mark. Three of those, all by halogens or their atoms, had a stage for which no path to a stable product was found, and the other five were off by 0.8 eV on average (about 80%). RPBE has no dispersion term, so can put a state that dispersion binds, as it does a large adsorbed molecule, far too high. The methods' agreement is therefore also counted without it. A relay comes back unchanged, so it can't change this energy. Any differences here only show which forms of the surface and the product each case's search found."], "members": [{"member": "HF", "note": "It's to the lowest product found, which is at another bond or site than the path. The path's own is +0.43 eV in r²SCAN+rVV10.", "r²SCAN+rVV10": 0.13, "HSE06-D3(BJ)": 0.38, "rev-vdW-DF2": 0.23, "RPBE": 0.65, "ωB97M-V": 0.2}, {"member": "H₂O", "note": "It's to the lowest product found, which is at another bond or site than the path. The path's own is +0.37 eV in r²SCAN+rVV10.", "r²SCAN+rVV10": 0.13, "HSE06-D3(BJ)": 0.38, "rev-vdW-DF2": 0.23, "RPBE": 0.66, "ωB97M-V": 0.2}, {"member": "none", "note": "Its own record lists a doubt. It's to the lowest product found, which is at another bond or site than the path. The path's own is +0.37 eV in r²SCAN+rVV10.", "r²SCAN+rVV10": 0.13, "HSE06-D3(BJ)": 0.38, "rev-vdW-DF2": 0.23, "RPBE": 0.66, "ωB97M-V": 0.2}], "agreement": {"margin": 0.03, "all methods but RPBE": {"on_each_member's_sign": {"agree": 3, "disagree": 0}, "on_each_pair's_order": {"agree": 0, "disagree": 0, "too_close_to_tell": 3}}, "all methods": {"on_each_member's_sign": {"agree": 3, "disagree": 0}, "on_each_pair's_order": {"agree": 0, "disagree": 0, "too_close_to_tell": 3}}, "HSE06-D3(BJ) against r²SCAN+rVV10": {"on_each_member's_sign": {"agree": 3, "disagree": 0}, "on_each_pair's_order": {"agree": 0, "disagree": 0, "too_close_to_tell": 3}, "mean_difference": 0.25, "mean_absolute_difference_as_percent_of_the_mean_size": 192.3, "mean_absolute_difference_in_changes_between_members_as_percent_of_their_mean_size": null}, "rev-vdW-DF2 against r²SCAN+rVV10": {"on_each_member's_sign": {"agree": 3, "disagree": 0}, "on_each_pair's_order": {"agree": 0, "disagree": 0, "too_close_to_tell": 3}, "mean_difference": 0.1, "mean_absolute_difference_as_percent_of_the_mean_size": 76.9, "mean_absolute_difference_in_changes_between_members_as_percent_of_their_mean_size": null}, "ωB97M-V against r²SCAN+rVV10": {"on_each_member's_sign": {"agree": 3, "disagree": 0}, "on_each_pair's_order": {"agree": 0, "disagree": 0, "too_close_to_tell": 3}, "mean_difference": 0.07, "mean_absolute_difference_as_percent_of_the_mean_size": 53.8, "mean_absolute_difference_in_changes_between_members_as_percent_of_their_mean_size": null}, "RPBE against r²SCAN+rVV10": {"on_each_member's_sign": {"agree": 3, "disagree": 0}, "on_each_pair's_order": {"agree": 0, "disagree": 0, "too_close_to_tell": 3}, "mean_difference": 0.527, "mean_absolute_difference_as_percent_of_the_mean_size": 405.1, "mean_absolute_difference_in_changes_between_members_as_percent_of_their_mean_size": null}}}]}